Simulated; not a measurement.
{"formula": "Zr10Ga3Bi3", "space_group": "P-62m", "property": "Bader charges", "method": {"name": "r²SCAN, with Bader's analysis of the density", "program": "our DFT code", "known_error": "In our tests on over 100 crystals, our DFT code's and VASP's mean charges of an element differed by 0.01 e in the median, and by about 0.3 e at most, in perchlorates, where our DFT code's match a calculation with all the electrons."}, "notes": ["Sites are numbered by element in the order of the structure's list, and are given only where an element's atoms differ by 0.05 e or more.", "A Bader charge is not an oxidation state: in a salt it's usually smaller, and in an alloy it also counts how the atoms share the space.", "Our own script averages the atoms' charges, and gives any maximum of the density on a bond between two like atoms of a non-metal or metalloid to those atoms.", "Electrons between the atoms, as in an electride, count as an atom's unless the density has a maximum there.", "The values leave out spin–orbit coupling."], "structure": {"cell": {"a": 8.406, "c": 5.759}, "sites": [["Zr", "3f", 0.2522, 0, 0], ["Zr", "3g", 0.7579, 0, 0.5], ["Zr", "4h", "1/3", "2/3", 0.2387], ["Ga", "3f", 0.6153, 0, 0], ["Bi", "3g", 0.3978, 0, 0.5]], "relaxed_in": "r²SCAN", "starting_structure": "a calculated one, made by putting other elements into a structure from the Materials Project or the Crystallography Open Database and relaxing it with the learned potential PET-OMat"}, "values": {"mean_charges_e": {"Zr": 1.0, "Ga": -1.66, "Bi": -1.66}, "charges_of_unlike_sites_e": {"Zr1": 1.11, "Zr2": 0.94, "Zr3": 0.95}, "mean_basin_volumes_Å3": {"Zr": 18.6, "Ga": 25.1, "Bi": 30.4}}, "ground_state": {"method": "r²SCAN", "program": "our DFT code", "energy_above_hull_meV_per_atom": 46, "magnetic_order": "none"}, "run_times": {"this_property": ["Our DFT code, r²SCAN single point with Bader charges (16 atoms, 324 k-points): 65 s on 4 vCPUs (AMD EPYC)."]}}